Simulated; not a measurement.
{"formula": "Nb2Po4OCl10", "space_group": "P-1", "property": "electric field gradients and quadrupole couplings", "method": {"name": "r²SCAN+rVV10", "program": "dft", "known_error": "In our tests on 74 crystals, 83 quadrupole couplings of various elements lay typically 10% from the measured ones, and within 25% four times in five, though small ones can be far off."}, "notes": ["The gradients are for atoms at rest. Vzz is the tensor's principal value of largest size. A coupling is the size of eQVzz/h, for the isotope's tabulated quadrupole moment Q (Stone, IAEA, INDC(NDS)-0833, 2021). A site's number counts its element's sites in the structure's order.", "Spin–orbit coupling is left out, which can move the gradients at and beside Po. In our tests it moved some heavy elements' by next to nothing, and Bi's in Bi₂Se₃ by over half.", "We haven't compared a gradient at Po1 and Po2 with measurement, so the known error doesn't cover it.", "The remaining notes are on the crystal's structure and ground state.", "Nearly all the compounds of Po from which the hull is built are copies of like elements' compounds, so a missing competing phase is likelier than usual."], "caution": "The crystal's structure or ground state is in some doubt; see the notes after the results.", "values": {"sites": {"Nb": {"Vzz_1e21_V_per_m2": -6.14, "asymmetry": 0.2, "isotope": "93Nb", "quadrupole_coupling_size_MHz": 47.5, "highest_NQR_line_MHz": 7.9}, "Po1": {"Vzz_1e21_V_per_m2": -87.6, "asymmetry": 0.32}, "Po2": {"Vzz_1e21_V_per_m2": -109, "asymmetry": 0.35}, "O": {"Vzz_1e21_V_per_m2": 0.98, "asymmetry": 0.29, "isotope": "17O", "quadrupole_coupling_size_MHz": 0.604, "highest_NQR_line_MHz": 0.178}, "Cl1": {"Vzz_1e21_V_per_m2": 7.37, "asymmetry": 0.34, "Vzz_axis": "at 14° to its shortest bond (to Nb)", "isotope": "35Cl", "quadrupole_coupling_size_MHz": 14.6, "highest_NQR_line_MHz": 7.42}, "Cl2": {"Vzz_1e21_V_per_m2": 7.68, "asymmetry": 0.38, "Vzz_axis": "towards a neighbouring Nb", "isotope": "35Cl", "quadrupole_coupling_size_MHz": 15.2, "highest_NQR_line_MHz": 7.76}, "Cl3": {"Vzz_1e21_V_per_m2": 6.67, "asymmetry": 0.34, "Vzz_axis": "towards a neighbouring Nb", "isotope": "35Cl", "quadrupole_coupling_size_MHz": 13.2, "highest_NQR_line_MHz": 6.71}, "Cl4": {"Vzz_1e21_V_per_m2": 6.55, "asymmetry": 0.41, "Vzz_axis": "towards a neighbouring Nb", "isotope": "35Cl", "quadrupole_coupling_size_MHz": 12.9, "highest_NQR_line_MHz": 6.64}, "Cl5": {"Vzz_1e21_V_per_m2": 7.76, "asymmetry": 0.24, "Vzz_axis": "towards a neighbouring Nb", "isotope": "35Cl", "quadrupole_coupling_size_MHz": 15.3, "highest_NQR_line_MHz": 7.74}}}, "structure": {"cell": {"a": 6.414, "b": 8.787, "c": 9.003, "alpha": 80.09, "beta": 85.01, "gamma": 72.45}, "sites": [["Nb", "2i", 0.0063, 0.1435, 0.1321], ["Po", "2i", 0.309, 0.5948, 0.3168], ["Po", "2i", 0.4105, 0.2961, 0.5216], ["O", "1a", 0, 0, 0], ["Cl", "2i", 0.0155, 0.3262, 0.3061], ["Cl", "2i", 0.1237, 0.0179, 0.6619], ["Cl", "2i", 0.144, 0.304, 0.9365], ["Cl", "2i", 0.3554, 0.7045, 0.9225], ["Cl", "2i", 0.3719, 0.9861, 0.1962]], "relaxed_in": "r²SCAN+rVV10", "starting_structure": "a guess, made by putting other elements into another crystal's structure, with its cell estimated from like compounds, by learned potentials and a fit to DFT's volumes"}, "ground_state": {"method": "r²SCAN+rVV10", "program": "dft", "energy_above_hull_meV_per_atom": 4, "magnetic_order": "none"}, "notes_on_the_results": {"notes": ["By Löwdin's projections, Cl1's p orbital along the axis of Vzz holds 1.75 electrons, and the two across it 1.86 each on average; Cl2's p orbital along the axis of Vzz holds 1.72 electrons, and the two across it 1.84 each on average; Cl5's p orbital along the axis of Vzz holds 1.71 electrons, and the two across it 1.84 each on average. These counts move charge from anions to cations, so they compare only between sites with like neighbours, and to about 0.03 electron. In our tests an imbalance of under 0.2 electron followed the gradient poorly.", "The remaining notes are on the crystal's structure and ground state.", "Spin–orbit coupling narrows the gap in r²SCAN+rVV10 little, if at all. In our tests on such compounds of Pb, Bi or Po, that gap was typically 20 to 30% narrower than HSE06's, which may itself be too wide."]}, "run_times": {"this_property": ["r²SCAN+rVV10 single point with electric field gradients (17 atoms, 96 k-points): 15 s on 16 vCPUs (AMD EPYC).", "r²SCAN+rVV10 single point (17 atoms, 96 k-points): 35 s on 16 vCPUs (Intel Xeon).", "Together these used 13 vCPU-minutes."]}}